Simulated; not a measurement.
{"formula": "CaMn(SeO4)2", "space_group": "I-4m2", "property": "dielectric response", "method": {"name": "r²SCAN+U (U = 1.7 eV on Mn) finite displacements for the vibrations and the Born charges, by forces and Berry phases, and HSE06 perturbation theory for the electronic permittivity, at 0 K, in its magnetic order and averaged over that order's domains", "program": "dft", "known_error": "In our tests of this method on magnetic insulators in which HSE06 gave a value, most of them with a U, the electronic permittivity was typically 5% from the measured one (12 crystals, whose mean errors reached 10%), and the static one typically 7% (15, many measured at room temperature, whose mean errors reached 21%)."}, "notes": ["The indices and the reflectance, at normal incidence, hold well below the gap and above the vibrations, and the polarisability is by Clausius and Mossotti's relation. A single permittivity is a mean over directions, and the single index and the reflectance follow from the mean electronic permittivity. The principal indices are listed lowest first, and the birefringence is their spread.", "Tensors have x along a and y in the plane of a and b, and a Born tensor is that of the atom at its site's listed position, with a row for each direction of the field. An element's sites are numbered in the structure's order.", "The listed frequencies are harmonic, at Γ and transverse, with each degenerate set given once. Stability away from Γ wasn't calculated.", "The static permittivity is for a cell that keeps its shape, so it leaves out any part from a piezoelectric strain.", "The remaining notes are on the crystal's structure and ground state.", "In our tests on oxides of divalent Mn or Ni, the gap in r²SCAN with a U was mostly too narrow, by up to 1.8 eV.", "r²SCAN+U can choose the wrong magnetic order, or give one to a crystal that really has none."], "caution": "Some of these results are doubtful; see the notes after them.", "values": {"static_permittivity": 10.3, "electronic_permittivity": 2.98, "ionic_permittivity": 7.31, "refractive_index": 1.73, "principal_refractive_indices": [1.694, 1.694, 1.791], "birefringence": 0.097, "reflectance_below_the_gap": 0.071, "electronic_polarisability_Å3_per_formula_unit": 14.8, "static_permittivity_tensor": [[9.76, 0, 0], [0, 9.76, 0], [0, 0, 11.4]], "electronic_permittivity_tensor": [[2.87, 0, 0], [0, 2.87, 0], [0, 0, 3.21]], "born_charges_e": [{"site": "Ca", "mean": 2.64, "tensor": [[2.51, 0, 0], [0, 2.51, 0], [0, 0, 2.9]]}, {"site": "Mn", "mean": 2.8, "tensor": [[2.6, 0, 0], [0, 2.6, 0], [0, 0, 3.21]]}, {"site": "Se1", "mean": 3.41, "tensor": [[3.28, 0, 0], [0, 3.28, 0], [0, 0, 3.65]]}, {"site": "Se2", "mean": 3.43, "tensor": [[3.22, 0, 0], [0, 3.22, 0], [0, 0, 3.84]]}, {"site": "O1", "mean": -1.54, "tensor": [[-2.04, 0, -0.57], [0, -0.92, 0], [-0.42, 0, -1.66]]}, {"site": "O2", "mean": -1.53, "tensor": [[-1.93, 0, -0.5], [0, -0.92, 0], [-0.45, 0, -1.74]]}], "infrared_active_frequencies_cm-1": [91, 112, 130, 144, 172, 232, 264, 285, 344, 417, 444, 486, 833, 857, 876, 912], "permittivity_that_each_adds": [1.4, 0.46, 0.66, 1.46, 1.17, 0.23, 0.28, 0.58, 0.4, 0.01, 0.15, 0.01, 0.3, 0.07, 0.06, 0.08], "other_optical_frequencies_cm-1": [56, 177, 244, 326, 378, 433, 834, 892], "highest_polar_longitudinal_frequency_cm-1": 964}, "structure": {"cell": {"a": 7.098, "c": 6.198}, "sites": [["Ca", "2a", 0, 0, 0], ["Mn", "2c", 0, 0.5, 0.25], ["Se", "2b", 0, 0, 0.5], ["Se", "2d", 0, 0.5, 0.75], ["O", "8i", 0.1825, 0, 0.6647], ["O", "8i", 0.3224, 0, 0.0802]], "relaxed_in": "r²SCAN+U (U = 1.7 eV on Mn)", "starting_structure": "a calculated one from the Alexandria database"}, "ground_state": {"method": "r²SCAN+U", "program": "dft", "energy_above_hull_meV_per_atom": 65, "magnetic_order": "antiferromagnetic"}, "notes_on_the_results": {"notes": ["Those differ slightly, which adds to the error of any difference between the runs, and can by itself fail a check.", "Perturbation theory here doesn't take r²SCAN with spin, so the electronic permittivity is HSE06's, on the same structure. The field's k-mesh was a little too coarse. So HSE06's response is corrected by half of the change that PBEsol+U shows from that mesh to a converged one, since HSE06's electronic permittivity changed by about that share in our tests. Uncorrected, the mean electronic permittivity is 2.96.", "Of the 7.31 that the ions add to the mean permittivity, 1.46 comes from the vibration at 144 cm⁻¹ (kinetic energy 44% O, 23% Mn and 23% Se), 1.40 from that at 91 cm⁻¹ (72% O and 23% Mn) and 1.17 from that at 172 cm⁻¹ (37% O, 32% Se and 29% Mn). The polar vibrations' mean frequency, weighted by what each adds and taken over inverse squares, is 139 cm⁻¹.", "The lowest optical vibration's kinetic energy is 100% O, and the highest one's 80% O and 20% Se.", "For comparison, the crystal was relaxed again and calculated wholly in PBEsol, with a U of 3.9 eV on Mn. Its volume there is 0.3% larger. Its gap on the k-mesh is then 3.11 eV. That gives a mean electronic permittivity of 3.34 and a static one of 11.1, with the lowest vibration at 51 cm⁻¹. That relaxation, and any run in PBEsol with phonons or Berry phases, count in this record's times, but not in its values."]}, "run_times": {"this_property": ["r²SCAN+U finite-difference Γ-point phonons with their ground state (24 atoms, 32 k-points, spin-polarised): 2.6 min on 16 vCPUs (AMD EPYC).", "r²SCAN+U single point with Berry-phase polarisation (24 atoms, 48 k-points, spin-polarised): 15 s on 4 vCPUs (Intel Xeon).", "r²SCAN+U single point with Berry-phase polarisation, 20 runs (24 atoms, 48 k-points, spin-polarised): 14 to 27 s each on 16 vCPUs, summing to 6.3 min.", "HSE06 single point (24 atoms, 8 k-points, spin-polarised): 20 s on 16 vCPUs (AMD EPYC).", "HSE06 DFPT permittivity and Born charges with their ground state (24 atoms, 8 k-points, spin-polarised): 13 min on 16 vCPUs (AMD EPYC).", "PBEsol+U single point (24 atoms, 32 k-points, spin-polarised): 16 s on 4 vCPUs (AMD EPYC).", "PBEsol+U single point, 2 runs (24 atoms, 120 k-points, spin-polarised): 13 to 15 s each on 16 vCPUs (AMD EPYC).", "PBEsol+U single point with band energies, 4 runs (24 atoms, 120 k-points, spin-polarised): from 18 s (bands at 14 k-points) to 30 s (bands at 57 k-points) on 16 vCPUs (AMD EPYC), summing to 96 s.", "PBEsol+U DFPT permittivity and Born charges with their ground state (24 atoms, 8 k-points, spin-polarised): 45 s on 16 vCPUs (AMD EPYC).", "PBEsol+U DFPT permittivity and Born charges with their ground state (24 atoms, 32 k-points, further k-points of its own for the field's response, spin-polarised): 27 s on 16 vCPUs (AMD EPYC).", "PBEsol+U relaxation (24 atoms, 32 k-points, spin-polarised, 6 steps): 14 s on 16 vCPUs (AMD EPYC).", "PBEsol+U DFPT Γ-point phonons, permittivity and Born charges with their ground state (24 atoms, 32 k-points, further k-points of its own for the field's response, spin-polarised): 2.0 min on 16 vCPUs (Intel Xeon).", "Together these used 7.3 vCPU-hours."]}}